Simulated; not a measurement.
{"formula": "La2CuGe2", "space_group": "C2/m", "property": "relaxed structure and formation energy", "method": {"name": "r²SCAN", "program": "dft", "known_error": "On alloys and other crystals with few anions or none in our tests, it missed measured formation enthalpies by 0.05 eV per atom and volumes by 1.5% on average. Its competing phases and elements may have used any of our builds. Put on one zero, their energies agreed within 0.13 meV per atom in nine of ten, but about one magnetic run in fifty ended in another state."}, "notes": ["A learned potential took the relaxation's first steps, and DFT finished it. No distortion of lower symmetry was looked for, except any that an order of spins or orbitals brings, so the crystal may be unstable against one.", "The hull is built from a list of measured and predicted phases of these elements, in the same method. Most of those were relaxed by a learned potential and then loosely by DFT, which in a few left the potential's cell as it was.", "In our tests the cohesive energies of 22 transition metals missed by 0.4 eV per atom on average, and a compound carries its elements' errors in proportion.", "A label such as La1 counts that element's sites, in the structure's order.", "The formation energy is relative to double hcp La, fcc Cu and diamond Ge.", "Our list of phases has no other structure of this formula, so none was compared."], "caution": "Some of these results are doubtful; see the notes after them.", "structure": {"cell": {"a": 11.305, "b": 4.367, "c": 11.028, "beta": 118.62}, "sites": [["La", "4i", 0.1093, 0, 0.4112], ["La", "4i", 0.2896, 0, 0.8502], ["Cu", "4i", 0.4472, 0, 0.1866], ["Ge", "4i", 0.0418, 0, 0.9126], ["Ge", "4i", 0.3899, 0, 0.3808]], "relaxed_in": "r²SCAN", "before_relaxation": {"source": "a calculated one from the Alexandria database", "space_group": "C2/m", "cell": {"a": 11.217, "b": 4.381, "c": 11.119, "beta": 118.58}, "sites": [["La", "4i", 0.1051, 0, 0.408], ["La", "4i", 0.2899, 0, 0.8528], ["Cu", "4i", 0.4401, 0, 0.1848], ["Ge", "4i", 0.0381, 0, 0.9092], ["Ge", "4i", 0.3825, 0, 0.3811]]}}, "values": {"formation_energy_eV_per_atom": -0.789, "energy_above_hull_meV_per_atom": 46, "cohesive_energy_eV_per_atom": 4.69, "band_gap_eV": 0.0, "states_at_fermi_level_per_eV_per_atom": 0.23, "unenhanced_sommerfeld_coefficient_mJ_per_K2_per_mol_of_atoms": 0.54, "density_g_per_cm3": 6.76, "volume_Å3_per_atom": 23.9, "magnetic_order": "antiferromagnetic", "kind_of_order_is_decided_in_this_method": true, "net_moment_μB_per_formula_unit": 0.0, "dimensions_of_bonding": 3, "is_polar": false, "nearest_neighbours_Å": {"Cu–Ge": 2.47, "La–Ge": 3.14}, "neighbours": {"La1": "6 Ge at 3.14 to 3.35 Å, 2 Cu at 3.15 Å and 4 La (2 at 3.57, 1 at 3.82 and 1 at 4.02 Å)", "La2": "7 Ge (1 at 3.19, 4 at 3.23 and 2 at 3.39 Å), 4 Cu (1 at 3.19, 1 at 3.26 and 2 at 3.33 Å) and 1 La at 4.02 Å", "Cu": "3 Ge (2 at 2.47 and 1 at 2.52 Å) and 6 La at 3.15 to 3.33 Å", "Ge1": "2 Cu at 2.47 Å, 1 Ge at 2.52 Å and 6 La at 3.14 to 3.39 Å", "Ge2": "1 Cu at 2.52 Å, 1 Ge at 2.62 Å (Cu–Ge–Ge 110°) and 7 La at 3.16 to 3.35 Å"}, "lowest_mixture_of_other_formulas": [{"formula": "La3Cu2Ge4", "space_group": "C2/m", "share_of_atoms": 0.36, "formation_energy_eV_per_atom": -0.818, "structure_is_from": "Alexandria"}, {"formula": "LaCuGe", "space_group": "P6_3/mmc", "share_of_atoms": 0.36, "formation_energy_eV_per_atom": -0.743, "structure_is_by_analogy": true}, {"formula": "La4Ge3", "space_group": "I-43d", "share_of_atoms": 0.28, "formation_energy_eV_per_atom": -0.974, "structure_is_by_analogy": true}], "energy_above_that_mixture_meV_per_atom": 46}, "notes_on_the_results": {"notes": ["The states at the Fermi level are averaged over about 0.1 eV. Its bands overlap so little that this average may be what gives it most of them, so they and the Sommerfeld coefficient are only rough.", "The relaxed crystal is itself among the listed phases, one from Alexandria.", "DFT often gives a metal weak moments that the real one lacks, so this one's may not be real.", "It has no gap, as the valence and conduction bands overlap, by at least 0.14 eV."]}, "run_times": {"relaxation_and_ground_state": ["The learned potential PET-MAD, first guess at the structure, which DFT may not use (10 atoms): 12 s on 4 vCPUs (AMD EPYC).", "r²SCAN single point, 2 runs (10 atoms): 13 s (128 k-points, light settings) and 30 s (40 k-points, spin-polarised) on 4 vCPUs (AMD EPYC).", "r²SCAN single point, 18 runs (spin-polarised): from 11 s (10 atoms, 128 k-points, light settings) to 71 s (20 atoms, 256 k-points) on 16 vCPUs, summing to 10 min.", "r²SCAN relaxation, 2 runs (spin-polarised): 38 s (10 atoms, 196 k-points, 6 steps) and 43 s (20 atoms, 80 k-points, 5 steps) on 16 vCPUs (AMD EPYC).", "r²SCAN single point with band energies, 3 runs (20 atoms, 256 k-points, spin-polarised): from 88 s (bands at 25 k-points) to 1.8 min (bands at 125 k-points) on 16 vCPUs (AMD EPYC), summing to 4.9 min.", "Together these used 4.5 vCPU-hours."]}}